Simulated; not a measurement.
{"formula": "La2PdZn4Al3", "space_group": "P-4m2", "property": "Bader charges", "method": {"name": "r²SCAN, with Bader's analysis of the density", "program": "our DFT code", "known_error": "In our tests on over 100 crystals, our DFT code's and VASP's mean charges of an element differed by 0.01 e in the median, and by about 0.3 e at most, in perchlorates, where our DFT code's match a calculation with all the electrons."}, "notes": ["Sites are numbered by element in the order of the structure's list, and are given only where an element's atoms differ by 0.05 e or more.", "A Bader charge is not an oxidation state: in a salt it's usually smaller, and in an alloy it also counts how the atoms share the space.", "Our own script averages the atoms' charges, and gives any maximum of the density on a bond between two like atoms of a non-metal or metalloid to those atoms.", "Electrons between the atoms, as in an electride, count as an atom's unless the density has a maximum there."], "structure": {"cell": {"a": 4.373, "c": 10.372}, "sites": [["La", "2g", 0, 0.5, 0.2485], ["Pd", "1a", 0, 0, 0], ["Zn", "1c", 0.5, 0.5, 0.5], ["Zn", "1d", 0, 0, 0.5], ["Zn", "2g", 0, 0.5, 0.8732], ["Al", "1b", 0.5, 0.5, 0], ["Al", "2g", 0, 0.5, 0.6313]], "relaxed_in": "r²SCAN", "starting_structure": "a calculated one from the Alexandria database"}, "values": {"mean_charges_e": {"La": 1.46, "Pd": -0.89, "Zn": -0.98, "Al": 0.63}, "charges_of_unlike_sites_e": {"Zn1": -1.02, "Zn2": -1.0, "Zn3": -0.94, "Al1": 0.76, "Al2": 0.56}, "mean_basin_volumes_Å3": {"La": 23.1, "Pd": 22.2, "Zn": 21.3, "Al": 14.9}}, "ground_state": {"method": "r²SCAN", "program": "our DFT code", "energy_above_hull_meV_per_atom": 76, "magnetic_order": "none"}, "run_times": {"this_property": ["Our DFT code, r²SCAN single point with Bader charges (10 atoms, 432 k-points): 50 s on 4 vCPUs (AMD EPYC)."]}}